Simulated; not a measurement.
{"formula": "Fe5Sb(PO4)6", "space_group": "P1", "property": "band gap", "method": {"name": "HSE06, without phonons or spin–orbit coupling, but for the values that name the coupling", "program": "dft", "known_error": "In our tests on 44 magnetic insulators of 3d metals, HSE06 missed the measured gap, mostly an edge of absorption, by 0.7 eV on average, and was usually too wide."}, "notes": ["The least direct gap is taken within one spin.", "That is with the moments along c, and is only an estimate, since a magnet's band edges may be other states in the two methods.", "Coordinates of k are in the reciprocal axes of the conventional cell.", "The remaining notes are on the crystal's structure and ground state.", "r²SCAN+U can choose the wrong magnetic order, or give one to a crystal that really has none.", "With a U, an order of the d orbitals can distort a crystal far more than it really does."], "caution": "The crystal's structure or ground state is in some doubt; see the notes after the results.", "values": {"band_gap_eV": 2.33, "gap_type": "between opposite spins", "valence_top_at": "zone-boundary point k = (0, 0, 0.5)", "conduction_bottom_at": "Γ", "least_direct_gap_eV": 2.4, "least_direct_gap_at": "Γ", "band_gap_with_spin_orbit_eV": 2.31, "sizes_of_the_largest_moments_within_atomic_spheres_μB": {"Fe": 4.07}}, "structure": {"cell": {"a": 8.472, "b": 8.536, "c": 8.541, "alpha": 60.42, "beta": 60.64, "gamma": 60.67}, "sites": [["Fe", "1a", 0, 0, 0], ["Fe", "1a", 0.1367, 0.1405, 0.1401], ["Fe", "1a", 0.3498, 0.3496, 0.3489], ["Fe", "1a", 0.4931, 0.4942, 0.4945], ["Fe", "1a", 0.6364, 0.6383, 0.6382], ["Sb", "1a", 0.8504, 0.8522, 0.8512], ["P", "1a", 0.0397, 0.4499, 0.7401], ["P", "1a", 0.2459, 0.9501, 0.5348], ["P", "1a", 0.4471, 0.7398, 0.0396], ["P", "1a", 0.5342, 0.2464, 0.95], ["P", "1a", 0.739, 0.0407, 0.4484], ["P", "1a", 0.9474, 0.5348, 0.2467], ["O", "1a", 0.0001, 0.6116, 0.8055], ["O", "1a", 0.0463, 0.2609, 0.9072], ["O", "1a", 0.0787, 0.9333, 0.7373], ["O", "1a", 0.1059, 0.5042, 0.3032], ["O", "1a", 0.1739, 0.9913, 0.3839], ["O", "1a", 0.2374, 0.437, 0.5855], ["O", "1a", 0.2551, 0.9046, 0.0493], ["O", "1a", 0.301, 0.1088, 0.5045], ["O", "1a", 0.3834, 0.1735, 0.9903], ["O", "1a", 0.4004, 0.7533, 0.5584], ["O", "1a", 0.436, 0.5828, 0.2342], ["O", "1a", 0.4969, 0.6745, 0.8821], ["O", "1a", 0.5038, 0.3001, 0.1089], ["O", "1a", 0.5547, 0.4031, 0.7547], ["O", "1a", 0.5831, 0.2362, 0.4343], ["O", "1a", 0.6072, 0.8083, 0.0023], ["O", "1a", 0.6737, 0.8828, 0.4964], ["O", "1a", 0.7382, 0.0797, 0.9329], ["O", "1a", 0.7492, 0.556, 0.4013], ["O", "1a", 0.8039, 0.0033, 0.6104], ["O", "1a", 0.8839, 0.4978, 0.6709], ["O", "1a", 0.905, 0.0515, 0.2585], ["O", "1a", 0.932, 0.7369, 0.0792], ["O", "1a", 0.9887, 0.3847, 0.1748]], "relaxed_in": "r²SCAN+U (U = 2.5 eV on Fe)", "starting_structure": "a calculated one from the Materials Project"}, "ground_state": {"method": "r²SCAN+U", "program": "dft", "energy_above_hull_meV_per_atom": 23, "band_gap_eV": 1.71, "band_gap_with_spin_orbit_eV": 1.69, "magnetic_order": "ferrimagnetic", "kind_of_order_is_decided_in_this_method": false}, "notes_on_the_results": {"notes": ["The valence top is in the minority spin, and the conduction bottom in the other.", "The gap with spin–orbit coupling is HSE06's, less the 0.02 eV that the coupling takes from the gap in r²SCAN+U on this structure.", "The remaining notes are on the crystal's structure and ground state.", "The crystal's structure is within 0.1 Å of space group R3.", "The crystal's relaxation began in space group R3 with 36 atoms in the primitive cell, and didn't keep that symmetry.", "The magnetic order is undecided, since the lowest states are too close to rank with confidence."]}, "run_times": {"this_property": ["HSE06 single point with band energies (36 atoms, 3×3×3 k-mesh, bands at 9 k-points, spin-polarised): 2.9 min on 32 vCPUs (AMD EPYC)."]}}